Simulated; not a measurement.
{"material": "CuPd(110) on SiO₂(111) (α-cristobalite structure)", "family": "metal films on oxides and halides", "design": {"metal": "CuPd(110)", "substrate": "cristobalite-SiO2(111)"}, "interface": "CuPd(110) on SiO₂(111) (α-cristobalite structure)", "metal_structure": "caesium chloride", "model": "A clean film on a clean face, at 0 K. It is strained to a common cell with at least six of its atoms to a layer, and never to a smaller one or a multiple of that, even where the two lattices match, so it usually meets the face at many different sites. The work of adhesion is the work to part them, or twice the metal's surface energy if that is less. The contact angle follows from it by the Young–Dupré equation.", "method": "r²SCAN+rVV10 with PAW, in the DFT code. The learned potential PET-MAD searched for the face's reconstruction and the film's placing, and DFT relaxed the lowest that it found, with the ceramic's lower half held and the film's outer layers rigid. There is no dipole correction. The film was laid on two reconstructions. The first is from a search of the face's smallest cell, and the second is the lowest that fits this cell from further searches, of larger cells too. The work is counted from the more stable interface, which is the second, to the lower of the two bare slabs and of the two free films. The structures, the distances and the work before the sides relax are that interface's. The metal's surface energy is for the film's own strain, by r²SCAN+rVV10, with its own PAW datasets and a smooth cutoff centred on 450 eV. The crystal was strained in the plane as the film is, and its planes' spacing was relaxed. A slab of eight such planes, with one cell in the plane and so no room to reconstruct, was relaxed, and counted from that crystal. With no strain that method gives 1.95 J/m², against 1.95 at 450 eV in the DFT code. Each material's crystal and the ceramic's surface energy were calculated once beforehand, and aren't among this design's timed runs. The crystals are from the DFT code, and a surface energy whose method isn't given above is from the DFT code.", "check_against_measurements": {"summary": "The work of adhesion was compared with published wetting, mostly read at second hand (Harding 1970, Ogino 1973, Li 1992, Gladkikh 2015, and others). Nearly all is of liquid drops, whose works were divided by 0.78, the median ratio of the liquids' measured tensions to the calculated surface energies. On 46 pairs, changes were 0.73 J/m² off, against 0.84 for predicting none, but changes of substrate alone were no better than predicting none, and Fe, Co and Ni on silica came out about 1 J/m² too low. So the least change is supported only for a change of metal. A single contact angle, fitted to all pairs, does better, at 0.60. Pairs that reacted in the laboratory were left out, though some are allowed here, such as Ti on MgO. The angle was not scored, and the height and the barrier are unchecked. Three pairs that were found later, on Y₂O₃ and BaTiO₃, were missed by 0.4 to 0.6 J/m², and leave those figures nearly as they are. Only 16 of the listed crystals were compared, so the rest are unchecked, as are films of Sb, Bi and compounds.", "properties": {"work of adhesion": {"bar": "missed, with an error in a change of 0.73 J/m² where at most 0.45 was allowed, and 73% of signs right where 80% were needed", "least_change_taken_as_resolved": "0.8 J/m²"}}, "failed": {"a work of adhesion's change between two substrates": "an error in a change of 0.68 J/m², against a bar of 0.45 and 0.60 for predicting no change"}}, "warnings": ["The film is perfectly ordered, and none of its elements is let gather at a face. Its contact angle is only formal."], "caution": "Some of these results are doubtful; see the notes after them.", "work_of_adhesion_J_per_m2": 0.32, "work_to_part_J_per_m2": 0.32, "work_to_part_before_sides_relax_J_per_m2": 0.33, "work_to_part_by_PET_MAD_J_per_m2": 0.12, "given_back_as_sides_relax_J_per_m2": {"film": 0.0, "ceramic": 0.0}, "contact_angle_degrees": 147, "metal_surface_energy_J_per_m2": 1.93, "ceramic_surface_energy_mean_of_both_faces_J_per_m2": null, "first_layer_above_highest_ceramic_atom_angstrom": 2.59, "first_layer_to_nearest_ceramic_atom": {"Cu–Si": {"least_angstrom": 3.57, "mean_angstrom": 3.91, "film_atoms": 9, "film_atoms_near_the_least": 4, "near_means_within_angstrom": 0.35}, "Cu–O": {"least_angstrom": 2.64, "mean_angstrom": 3.36, "film_atoms": 9, "film_atoms_near_the_least": 1, "near_means_within_angstrom": 0.35}, "Pd–Si": {"least_angstrom": 3.54, "mean_angstrom": 4.05, "film_atoms": 9, "film_atoms_near_the_least": 4, "near_means_within_angstrom": 0.35}, "Pd–O": {"least_angstrom": 2.7, "mean_angstrom": 3.31, "film_atoms": 9, "film_atoms_near_the_least": 4, "near_means_within_angstrom": 0.35}}, "in_the_top_angstrom_of_a_cell_of_the_bare_face": "6 O and 4 Si, over the 2 cells that the film spans, for the reconstruction under the film", "area_angstrom2": 105.0, "film_principal_strains": [-0.016, -0.0468], "angle_as_laid_between_film_shortest_in_plane_bond_and_face_shortest_repeat_degrees": 20.0, "k_mesh": [4, 2, 1], "electron_barrier_with_HSE06_edges_eV": 2.97, "ceramic_HSE06_gap_on_its_mesh_eV": 7.63, "barrier_range_over_the_middle_atoms_eV": 0.46, "barrier_definition": "The bulk's HSE06 conduction edge, lined up on the electrostatic potential at the slab's middle atoms, less the slab's r²SCAN+rVV10 Fermi level. The range is the span of those atoms' line-ups. That span is between single sites of a thin, relaxed slab, and isn't the mean's error. In 173 test designs the innermost atoms alone moved the mean by at most about 0.25 eV.", "crystals": ["SiO₂ is indexed in P41212, with a = 4.897 Å, c = 6.746 Å, as DFT relaxed it. It started from the Crystallography Open Database's entry 9009686, which PET-MAD relaxed first.", "CuPd is indexed in Pm-3m, with a = 2.966 Å, as DFT relaxed it. It started from the Crystallography Open Database's entry 9008813, which PET-MAD relaxed first."], "structure_relaxed_by_PET_MAD": {"cell_angstrom": [[6.925, 0.0, 0.0], [0.0, 15.165, 0.0], [0.0, 0.0, 31.683]], "elements": ["Si", "Si", "O", "O", "O", "O", "O", "O", "Si", "Si", "O", "O", "O", "O", "O", "O", "Si", "Si", "O", "O", "Si", "Si", "O", "O", "Si", "Si", "O", "O", "O", "O", "O", "O", "Si", "Si", "O", "O", "O", "O", "O", "O", "Si", "Si", "O", "O", "Si", "Si", "O", "O", "Si", "Si", "O", "O", "O", "O", "O", "O", "Si", "Si", "O", "O", "O", "O", "O", "O", "Si", "Si", "O", "O", "Si", "Si", "O", "O", "Si", "Si", "O", "O", "O", "O", "O", "O", "Si", "Si", "O", "O", "O", "O", "O", "O", "Si", "Si", "O", "O", "Si", "Si", "O", "O", "Pd", "Pd", "Pd", "Pd", "Pd", "Pd", "Pd", "Pd", "Pd", "Cu", "Cu", "Cu", "Cu", "Cu", "Cu", "Cu", "Cu", "Cu", "Pd", "Pd", "Pd", "Pd", "Pd", "Pd", "Pd", "Pd", "Pd", "Cu", "Cu", "Cu", "Cu", "Cu", "Cu", "Cu", "Cu", "Cu", "Pd", "Pd", "Pd", "Pd", "Pd", "Pd", "Pd", "Pd", "Pd", "Cu", "Cu", "Cu", "Cu", "Cu", "Cu", "Cu", "Cu", "Cu", "Pd", "Pd", "Pd", "Pd", "Pd", "Pd", "Pd", "Pd", "Pd", "Cu", "Cu", "Cu", "Cu", "Cu", "Cu", "Cu", "Cu", "Cu"], "positions_angstrom": [[4.87, 2.553, 6.587], [1.407, 10.136, 6.587], [4.514, 3.784, 5.529], [1.052, 11.367, 5.529], [6.15, 6.009, 5.5], [2.687, 13.591, 5.5], [5.914, 1.303, 6.311], [2.451, 8.885, 6.311], [4.799, 5.378, 5.773], [1.336, 12.96, 5.773], [3.436, 1.876, 6.882], [6.899, 9.458, 6.882], [5.54, 3.483, 7.754], [2.077, 11.066, 7.754], [3.511, 6.26, 6.253], [0.048, 13.843, 6.253], [3.191, 7.64, 7.12], [6.654, 0.058, 7.12], [1.288, 3.142, 7.768], [4.75, 10.724, 7.768], [2.195, 1.812, 7.914], [5.657, 9.394, 7.914], [1.179, 0.565, 7.672], [4.642, 8.147, 7.672], [0.019, 3.789, 8.517], [3.481, 11.372, 8.517], [0.3, 5.366, 8.651], [3.763, 12.949, 8.651], [2.214, 7.22, 8.347], [5.677, 14.802, 8.347], [2.909, 1.812, 9.36], [6.372, 9.394, 9.36], [1.39, 6.3, 9.413], [4.853, 13.882, 9.413], [6.722, 3.077, 9.958], [3.26, 10.66, 9.958], [2.387, 5.367, 10.265], [5.85, 12.949, 10.265], [0.516, 7.231, 10.412], [3.979, 14.813, 10.412], [3.456, 1.141, 10.718], [6.918, 8.723, 10.718], [4.715, 4.555, 10.861], [1.253, 12.137, 10.861], [5.622, 3.244, 11.119], [2.16, 10.826, 11.119], [4.715, 1.932, 11.377], [1.253, 9.515, 11.377], [3.463, 5.339, 11.508], [0.0, 12.921, 11.508], [3.952, 6.812, 11.925], [0.488, 14.396, 11.918], [2.325, 1.102, 11.827], [5.785, 8.687, 11.827], [6.338, 3.442, 12.582], [2.864, 11.025, 12.59], [1.432, 0.197, 12.781], [4.891, 7.785, 12.785], [2.631, 4.711, 12.752], [6.111, 12.294, 12.766], [5.778, 6.921, 13.852], [2.319, 14.49, 13.844], [0.561, 1.26, 13.582], [4.013, 8.847, 13.583], [6.829, 2.677, 13.91], [3.36, 10.264, 13.92], [2.1, 6.163, 15.042], [5.583, 13.746, 15.054], [2.288, 4.671, 14.326], [5.757, 12.252, 14.338], [1.012, 3.692, 14.598], [4.473, 11.28, 14.599], [5.782, 7.063, 15.468], [2.335, 14.637, 15.459], [3.389, 0.696, 15.821], [6.831, 8.296, 15.832], [5.6, 2.182, 14.889], [2.139, 9.776, 14.919], [3.675, 4.146, 14.996], [0.203, 11.709, 15.029], [4.742, 1.592, 16.138], [1.27, 9.173, 16.158], [5.789, 5.491, 16.093], [2.335, 13.063, 16.083], [5.567, 0.447, 16.994], [2.08, 8.009, 17.001], [4.604, 2.996, 17.039], [1.143, 10.58, 17.078], [4.467, 4.505, 16.37], [1.01, 12.091, 16.388], [0.882, 0.0, 15.946], [4.321, 7.576, 15.948], [2.938, 6.813, 16.307], [6.424, 14.41, 16.312], [3.407, 5.49, 17.203], [6.896, 13.096, 17.22], [7.845, 8.072, 19.763], [3.23, 9.808, 19.804], [7.822, 13.158, 19.732], [5.519, 11.446, 19.804], [3.207, 14.857, 19.749], [7.836, 18.199, 19.758], [5.524, 16.501, 19.735], [3.222, 19.924, 19.716], [5.541, 6.403, 19.754], [3.25, 7.292, 19.811], [5.523, 8.919, 19.745], [3.232, 12.342, 19.755], [7.831, 10.61, 19.641], [5.495, 13.969, 19.822], [3.216, 17.382, 19.783], [7.837, 15.689, 19.781], [5.533, 19.042, 19.796], [7.827, 20.71, 19.79], [2.075, 6.4, 21.934], [4.395, 8.091, 21.944], [2.05, 11.453, 21.881], [6.701, 9.786, 21.885], [4.358, 13.145, 21.952], [2.067, 16.516, 21.939], [6.682, 14.84, 21.935], [4.377, 18.199, 21.93], [6.689, 19.883, 21.947], [2.074, 8.923, 21.918], [4.376, 10.619, 21.943], [2.052, 13.98, 21.884], [6.682, 12.321, 21.914], [4.376, 15.675, 21.896], [2.082, 19.05, 21.876], [6.679, 17.357, 21.89], [4.378, 20.722, 21.892], [6.697, 7.252, 21.905], [7.842, 8.089, 24.085], [3.225, 9.774, 24.085], [7.842, 13.144, 24.085], [5.533, 11.459, 24.085], [3.225, 14.829, 24.085], [7.842, 18.199, 24.085], [5.533, 16.514, 24.085], [3.225, 19.884, 24.085], [5.533, 6.404, 24.085], [3.225, 7.247, 24.085], [5.533, 8.932, 24.085], [3.225, 12.302, 24.085], [7.842, 10.617, 24.085], [5.533, 13.987, 24.085], [3.225, 17.357, 24.085], [7.842, 15.672, 24.085], [5.533, 19.042, 24.085], [7.842, 20.727, 24.085], [2.071, 6.404, 26.182], [4.379, 8.089, 26.182], [2.071, 11.459, 26.182], [6.688, 9.774, 26.182], [4.379, 13.144, 26.182], [2.071, 16.514, 26.182], [6.688, 14.83, 26.182], [4.379, 18.2, 26.182], [6.688, 19.884, 26.182], [2.071, 8.932, 26.183], [4.379, 10.617, 26.183], [2.071, 13.987, 26.183], [6.688, 12.302, 26.183], [4.379, 15.672, 26.183], [2.071, 19.042, 26.183], [6.688, 17.357, 26.183], [4.379, 20.727, 26.183], [6.688, 7.247, 26.183]]}, "structure_relaxed_by_DFT": {"cell_angstrom": [[6.925, 0.0, 0.0], [0.0, 15.165, 0.0], [0.0, 0.0, 31.683]], "elements": ["Si", "Si", "O", "O", "O", "O", "O", "O", "Si", "Si", "O", "O", "O", "O", "O", "O", "Si", "Si", "O", "O", "Si", "Si", "O", "O", "Si", "Si", "O", "O", "O", "O", "O", "O", "Si", "Si", "O", "O", "O", "O", "O", "O", "Si", "Si", "O", "O", "Si", "Si", "O", "O", "Si", "Si", "O", "O", "O", "O", "O", "O", "Si", "Si", "O", "O", "O", "O", "O", "O", "Si", "Si", "O", "O", "Si", "Si", "O", "O", "Si", "Si", "O", "O", "O", "O", "O", "O", "Si", "Si", "O", "O", "O", "O", "O", "O", "Si", "Si", "O", "O", "Si", "Si", "O", "O", "Pd", "Pd", "Pd", "Pd", "Pd", "Pd", "Pd", "Pd", "Pd", "Cu", "Cu", "Cu", "Cu", "Cu", "Cu", "Cu", "Cu", "Cu", "Pd", "Pd", "Pd", "Pd", "Pd", "Pd", "Pd", "Pd", "Pd", "Cu", "Cu", "Cu", "Cu", "Cu", "Cu", "Cu", "Cu", "Cu", "Pd", "Pd", "Pd", "Pd", "Pd", "Pd", "Pd", "Pd", "Pd", "Cu", "Cu", "Cu", "Cu", "Cu", "Cu", "Cu", "Cu", "Cu", "Pd", "Pd", "Pd", "Pd", "Pd", "Pd", "Pd", "Pd", "Pd", "Cu", "Cu", "Cu", "Cu", "Cu", "Cu", "Cu", "Cu", "Cu"], "positions_angstrom": [[4.87, 2.553, 6.587], [1.407, 10.136, 6.587], [4.514, 3.784, 5.529], [1.052, 11.367, 5.529], [6.15, 6.009, 5.5], [2.687, 13.591, 5.5], [5.914, 1.303, 6.311], [2.451, 8.885, 6.311], [4.799, 5.378, 5.773], [1.336, 12.96, 5.773], [3.436, 1.876, 6.882], [6.899, 9.458, 6.882], [5.54, 3.483, 7.754], [2.077, 11.066, 7.754], [3.511, 6.26, 6.253], [0.048, 13.843, 6.253], [3.191, 7.64, 7.12], [6.654, 0.058, 7.12], [1.288, 3.142, 7.768], [4.75, 10.724, 7.768], [2.195, 1.812, 7.914], [5.657, 9.394, 7.914], [1.179, 0.565, 7.672], [4.642, 8.147, 7.672], [0.019, 3.789, 8.517], [3.481, 11.372, 8.517], [0.3, 5.366, 8.651], [3.763, 12.949, 8.651], [2.214, 7.22, 8.347], [5.677, 14.802, 8.347], [2.909, 1.812, 9.36], [6.372, 9.394, 9.36], [1.39, 6.3, 9.413], [4.853, 13.882, 9.413], [6.722, 3.077, 9.958], [3.26, 10.66, 9.958], [2.387, 5.367, 10.265], [5.85, 12.949, 10.265], [0.516, 7.231, 10.412], [3.979, 14.813, 10.412], [3.456, 1.141, 10.718], [6.918, 8.723, 10.718], [4.715, 4.555, 10.861], [1.253, 12.137, 10.861], [5.622, 3.244, 11.119], [2.16, 10.826, 11.119], [4.715, 1.932, 11.377], [1.253, 9.515, 11.377], [3.463, 5.339, 11.508], [0.0, 12.921, 11.508], [3.943, 6.817, 11.907], [0.48, 14.402, 11.898], [2.312, 1.101, 11.808], [5.776, 8.682, 11.811], [6.344, 3.453, 12.568], [2.873, 11.035, 12.574], [1.423, 0.199, 12.777], [4.884, 7.785, 12.783], [2.637, 4.69, 12.734], [6.113, 12.275, 12.745], [5.768, 6.919, 13.838], [2.311, 14.493, 13.824], [0.541, 1.265, 13.55], [3.998, 8.853, 13.553], [6.826, 2.684, 13.907], [3.357, 10.271, 13.916], [2.099, 6.17, 14.995], [5.581, 13.753, 15.004], [2.296, 4.67, 14.318], [5.762, 12.252, 14.328], [1.019, 3.69, 14.579], [4.478, 11.28, 14.58], [5.781, 7.065, 15.465], [2.334, 14.639, 15.45], [3.384, 0.709, 15.777], [6.823, 8.31, 15.792], [5.597, 2.194, 14.867], [2.135, 9.782, 14.89], [3.684, 4.152, 14.975], [0.211, 11.714, 15.0], [4.738, 1.6, 16.125], [1.264, 9.182, 16.14], [5.786, 5.493, 16.073], [2.332, 13.063, 16.052], [5.566, 0.448, 16.946], [2.077, 8.012, 16.951], [4.601, 3.003, 17.01], [1.139, 10.587, 17.039], [4.461, 4.514, 16.366], [1.006, 12.098, 16.376], [0.874, 0.005, 15.902], [4.312, 7.581, 15.908], [2.933, 6.817, 16.276], [6.42, 14.413, 16.278], [3.388, 5.497, 17.157], [6.881, 13.102, 17.168], [7.84, 8.073, 19.762], [3.229, 9.799, 19.777], [7.833, 13.151, 19.75], [5.526, 11.441, 19.78], [3.218, 14.844, 19.746], [7.838, 18.196, 19.749], [5.533, 16.498, 19.759], [3.22, 19.912, 19.748], [5.536, 6.402, 19.758], [3.244, 7.284, 19.799], [5.524, 8.916, 19.719], [3.235, 12.329, 19.726], [7.837, 10.606, 19.673], [5.506, 13.962, 19.802], [3.223, 17.368, 19.758], [7.848, 15.682, 19.757], [5.534, 19.04, 19.767], [7.824, 20.71, 19.755], [2.066, 6.407, 21.904], [4.387, 8.099, 21.914], [2.055, 11.463, 21.867], [6.689, 9.783, 21.87], [4.36, 13.146, 21.917], [2.065, 16.521, 21.905], [6.681, 14.839, 21.907], [4.373, 18.204, 21.9], [6.684, 19.888, 21.908], [2.07, 8.933, 21.896], [4.372, 10.622, 21.91], [2.057, 13.989, 21.879], [6.678, 12.315, 21.898], [4.372, 15.677, 21.89], [2.07, 19.05, 21.876], [6.681, 17.362, 21.885], [4.373, 20.729, 21.892], [6.688, 7.254, 21.892], [7.838, 8.092, 24.055], [3.221, 9.778, 24.055], [7.838, 13.148, 24.055], [5.529, 11.462, 24.055], [3.221, 14.832, 24.055], [7.838, 18.202, 24.055], [5.529, 16.518, 24.055], [3.221, 19.888, 24.055], [5.529, 6.408, 24.055], [3.22, 7.25, 24.055], [5.529, 8.935, 24.055], [3.22, 12.305, 24.055], [7.837, 10.62, 24.055], [5.529, 13.99, 24.055], [3.22, 17.36, 24.055], [7.837, 15.675, 24.055], [5.529, 19.045, 24.055], [7.837, 20.73, 24.055], [2.066, 6.408, 26.152], [4.375, 8.092, 26.152], [2.066, 11.462, 26.152], [6.683, 9.778, 26.152], [4.375, 13.148, 26.152], [2.066, 16.518, 26.152], [6.683, 14.833, 26.152], [4.375, 18.203, 26.152], [6.683, 19.888, 26.152], [2.066, 8.935, 26.152], [4.375, 10.62, 26.152], [2.066, 13.99, 26.152], [6.683, 12.305, 26.152], [4.375, 15.675, 26.152], [2.066, 19.045, 26.152], [6.683, 17.36, 26.152], [4.375, 20.73, 26.152], [6.683, 7.25, 26.152]]}, "notes_on_the_results": {"warnings": ["The face's reconstructions come from short searches, so the film or the bare face may prefer yet another.", "To fit the cell, the film's area is reduced by over 5%. The metal's surface energy is that strained film's. The comparison with measurements used unstrained ones, so it doesn't test this one.", "The work to part, the contact angle and any cap on the work of adhesion are the strained film's too. A thick film or a drop would shed the strain, and its values would need a less strained cell."], "why_null": "Values of ceramic_surface_energy_mean_of_both_faces_J_per_m2 that aren't known to be sound are left out."}, "run_times": ["search of a film's placings with PET-MAD (168 atoms): 219 s on 16 vCPUs (AMD EPYC).", "r²SCAN+rVV10 relaxation of a slab, 5 runs (72 to 168 atoms): 49 to 413 s each on 16 vCPUs (AMD EPYC).", "r²SCAN+rVV10 single point of a bare slab, 2 runs (96 atoms): 94 to 103 s each on 16 vCPUs (Intel Xeon).", "r²SCAN+rVV10 single point of a bare film in the DFT code, 2 runs (72 atoms): 125 to 223 s each on 16 vCPUs (Intel Xeon).", "r²SCAN+rVV10 single point of a joined cell, 2 runs (168 atoms): 139 to 262 s each on 16 vCPUs (AMD EPYC, Intel Xeon).", "r²SCAN+rVV10 single point of a crystal (12 atoms): 40 s on 16 vCPUs (Intel Xeon).", "HSE06 single point of a crystal (12 atoms): 16 s on 16 vCPUs (Intel Xeon).", "search of a film's placings with PET-MAD (168 atoms): 78 s on 16 vCPUs (Intel Xeon).", "r²SCAN+rVV10 relaxation of a joined cell (168 atoms): 1,440 s on 16 vCPUs (Intel Xeon).", "r²SCAN+rVV10 relaxation of a bare slab, 2 runs (96 atoms): 67 to 312 s each on 16 vCPUs (Intel Xeon).", "r²SCAN+rVV10 relaxation of a bare film in the DFT code, 2 runs (72 atoms): 229 to 410 s each on 16 vCPUs (Intel Xeon).", "r²SCAN+rVV10 relaxation of a metal's crystal and slab, 2 runs (16 atoms): 44 to 45 s each on 16 vCPUs (AMD EPYC)."]}